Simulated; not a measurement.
{"formula": "SrInGe", "space_group": "Pnma", "property": "orbital make-up of the electronic states", "method": {"name": "r²SCAN, with Löwdin's projections of the states", "program": "our DFT code", "known_error": "In our tests on 61 crystals, our DFT code and VASP agreed within 0.05 eV on a centre and 1 point on a share nine times in ten, but another choice of orbitals often changes a share by 10 to 60% of itself, and typically moves a centre by 0.1 eV, or by 0.3 for an early metal's d and 0.7 for a metal's p."}, "notes": ["Our DFT code projects the states on free atoms' orbitals, made orthogonal by Löwdin's method, and our own script averages over energy, so counts and shares are approximate.", "A shell's centre is the mean energy of the middle 80% of its filled states, over all its element's atoms, and its marks are the means around their 10% and 90% points. Its count includes its share of the bonds, so a formally empty shell has one too.", "Energies are from the Fermi level, and states are counted down to −17 eV. A shell may have gaps between its marks, so its centre is a mean and needn't be a level. Weight in a distant band can pull a mark far out, and the centre too.", "Densities of states are of both spins, and are converged to about 5%, except beside narrow peaks and in dips. Those at the Fermi level are averaged over about 0.1 eV, so beside a steep edge they take in its tail.", "The rest of the states lies in shells that aren't named, such as most elements' outer s, or in no orbital, as between the atoms. Most metals' empty p shells aren't projected on, so their neighbours' counts and shares take in part of that weight.", "The empty d shell of Sr is projected on for the shares, and not for the counts.", "The d shell of Sr is wide enough to take in part of the neighbours' states, so its weight at the Fermi level can be too high.", "These states are calculated without spin–orbit coupling, which would split In 5p."], "caution": "The crystal's structure or ground state is in some doubt; see the notes after the results.", "structure": {"cell": {"a": 7.613, "b": 4.431, "c": 9.691}, "sites": [["Sr", "4c", 0.0172, 0.25, 0.1846], ["In", "4c", 0.1492, 0.25, 0.5694], ["Ge", "4c", 0.2738, 0.25, 0.9029]], "relaxed_in": "r²SCAN", "starting_structure": "a calculated one from the Alexandria database"}, "values": {"filled_shells": {"In 5s": {"electrons_per_atom": 1.3, "centre_eV": -5.51, "lower_mark_eV": -9.6, "upper_mark_eV": -1.5}, "In 5p": {"electrons_per_atom": 2.1, "centre_eV": -3.38, "lower_mark_eV": -9.0, "upper_mark_eV": -0.8}, "Ge 4s": {"electrons_per_atom": 1.5, "centre_eV": -8.29, "lower_mark_eV": -10.0, "upper_mark_eV": -3.8}, "Ge 4p": {"electrons_per_atom": 3.3, "centre_eV": -2.56, "lower_mark_eV": -5.6, "upper_mark_eV": -0.9}}, "states_at_the_fermi_level_per_eV_per_atom": 0.27, "mean_states_per_eV_per_atom_in_ranges_from_the_fermi_level": {"−1.5 to 0 eV": 0.36, "−0.3 to 0 eV": 0.21, "0 to 0.3 eV": 0.29, "0 to 1.5 eV": 0.47}, "shares_at_the_fermi_level_percent": {"Ge 4p": 27, "Sr 4d": 26, "In 5p": 22, "In 5s": 13, "Ge 4s": 7, "the rest": 6}, "states_at_the_fermi_level_per_eV_per_atom_of_its_element": {"Sr 4d": 0.2, "In 5s": 0.1, "In 5p": 0.17, "Ge 4s": 0.052, "Ge 4p": 0.22}}, "ground_state": {"method": "r²SCAN", "program": "our DFT code", "energy_above_hull_meV_per_atom": 40, "magnetic_order": "none"}, "notes_on_the_results": {"notes": ["Within 1.5 eV of the Fermi level the density of states, per eV and atom and averaged over about 0.1 eV, is highest (0.80) at +1.10 eV. Within 1.5 eV of the Fermi level it is lowest (0.21) at −0.10 eV.", "The remaining notes are on the crystal's structure and ground state.", "Another structure of this formula, one built by analogy with a form of SrGaGe, in space group P6_3/mmc, lies 24 meV per atom below the crystal."]}, "run_times": {"this_property": ["Our DFT code, r²SCAN single point with density of states, 2 runs (12 atoms, 160 k-points, 945-point k-mesh for the density of states): 68 to 83 s each on 16 vCPUs (Intel Xeon).", "Of these, the runs added for the analysis of the shells (methods run: r²SCAN) used 22 vCPU-minutes.", "Of these, the runs added for the analysis of the Fermi level (methods run: r²SCAN) used 18 vCPU-minutes.", "A calculation may also rest on runs that weren't added for it."]}}